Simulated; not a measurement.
{"formula": "BaCa2MgSi2O8", "space_group": "P-3", "property": "dielectric response", "method": {"name": "r²SCAN perturbation theory, at 0 K", "program": "dft", "known_error": "In our tests against measurements, in r²SCAN, electronic permittivities of main-group and closed-shell compounds were typically 4% too high (65 crystals), and static ones under 20 were 4% off (85, mostly measured at room temperature)."}, "notes": ["The indices and the reflectance, at normal incidence, hold well below the gap and above the vibrations, and the polarisability is by Clausius and Mossotti's relation. A single permittivity is a mean over directions, and the single index and the reflectance follow from the mean electronic permittivity. The principal indices are listed lowest first, and the birefringence is their spread.", "Tensors have x along a and y in the plane of a and b, and a Born tensor is that of the atom at its site's listed position, with a row for each direction of the field. An element's sites are numbered in the structure's order.", "The listed frequencies are harmonic, at Γ and transverse, with each degenerate set given once. Stability away from Γ wasn't calculated.", "The remaining notes are on the crystal's structure and ground state.", "The gap in r²SCAN is typically 20 to 30% too narrow, by our tests."], "caution": "The crystal's structure or ground state is in some doubt; see the notes after the results.", "structure": {"cell": {"a": 5.426, "c": 6.8}, "sites": [["Ba", "1a", 0, 0, 0], ["Ca", "2d", "1/3", "2/3", 0.3407], ["Mg", "1b", 0, 0, 0.5], ["Si", "2d", "1/3", "2/3", 0.7727], ["O", "2d", "1/3", "2/3", 0.0084], ["O", "6g", 0.1163, 0.3544, 0.6752]], "relaxed_in": "r²SCAN", "starting_structure": "a measured one from the Crystallography Open Database"}, "values": {"static_permittivity": 12.6, "electronic_permittivity": 3.14, "ionic_permittivity": 9.48, "refractive_index": 1.77, "principal_refractive_indices": [1.762, 1.762, 1.794], "birefringence": 0.032, "reflectance_below_the_gap": 0.078, "electronic_polarisability_Å3_per_formula_unit": 17.2, "static_permittivity_tensor": [[13.8, 0, 0], [0, 13.8, 0], [0, 0, 10.2]], "electronic_permittivity_tensor": [[3.11, 0, 0], [0, 3.11, 0], [0, 0, 3.22]], "born_charges_e": [{"site": "Ba", "mean": 2.7, "tensor": [[2.69, 0.01, 0], [-0.01, 2.69, 0], [0, 0, 2.71]]}, {"site": "Ca", "mean": 2.49, "tensor": [[2.38, -0.03, 0], [0.03, 2.38, 0], [0, 0, 2.69]]}, {"site": "Mg", "mean": 2.22, "tensor": [[2.19, 0.06, 0], [-0.06, 2.19, 0], [0, 0, 2.27]]}, {"site": "Si", "mean": 2.91, "tensor": [[2.85, 0.03, 0], [-0.03, 2.85, 0], [0, 0, 3.05]]}, {"site": "O1", "mean": -1.92, "tensor": [[-1.58, -0.01, 0], [0.01, -1.58, 0], [0, 0, -2.6]]}, {"site": "O2", "mean": -1.98, "tensor": [[-1.74, -0.16, -0.08], [-0.14, -2.32, -0.19], [-0.09, -0.18, -1.88]]}], "infrared_active_frequencies_cm-1": [89, 161, 189, 215, 238, 260, 335, 373, 384, 512, 514, 866, 882, 996], "permittivity_that_each_adds": [2.75, 0.25, 0.18, 3.0, 1.29, 0.08, 0.45, 0.48, 0.22, 0.07, 0.2, 0.01, 0.34, 0.15], "other_optical_frequencies_cm-1": [140, 182, 219, 226, 238, 309, 401, 521, 562, 862, 876, 1005], "highest_polar_longitudinal_frequency_cm-1": 1078}, "ground_state": {"method": "r²SCAN", "program": "dft", "energy_above_hull_meV_per_atom": 0, "magnetic_order": "none"}, "notes_on_the_results": {"notes": ["Of the 9.48 that the ions add to the mean permittivity, 3.00 comes from the vibration at 215 cm⁻¹ (kinetic energy 64% Ca and 29% O), 2.75 from that at 89 cm⁻¹ (60% Ba and 27% O) and 1.29 from that at 238 cm⁻¹ (55% Ca, 30% O and 10% Mg). The polar vibrations' mean frequency, weighted by what each adds and taken over inverse squares, is 143 cm⁻¹.", "The lowest optical vibration's kinetic energy is 60% Ba and 27% O, and the highest one's 53% O and 47% Si.", "The structure's symmetry forbids piezoelectricity.", "The remaining notes are on the crystal's structure and ground state.", "Learned potentials relaxed some other structures of this formula and put them higher, and DFT didn't calculate them, so one may still be lower."]}, "run_times": {"this_property": ["r²SCAN DFPT Γ-point phonons, permittivity and Born charges with their ground state (14 atoms, 72 k-points): 80 s on 16 vCPUs (AMD EPYC)."]}}